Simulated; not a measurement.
{"material": "amorphous Si₉₅Al₅ oxynitride with 37% N", "nominal_atomic_percent": {"Al": 1.88, "N": 23.12, "O": 39.38, "Si": 35.63}, "how_its_cells_were_made": "The learned potential PET-MAD-S 1.6 cooled 6 melts of about 104 atoms (starting temperature 3800 to 4400 K) at 84 to 96 K/ps, with its pressure corrected to DFT's, to 45% of their starting temperature, and then to 300 K in a few ps. VASP, in r²SCAN+rVV10 without spin, then relaxed each glass's atoms and volume at 0 K. Springs kept the hot anions from pairing. So fast a quench leaves more disorder than a real glass has, and the composition may really crystallise or unmix.", "cell": "Number 6 of 6. One cell's values scatter about the glass's.", "atoms_in_the_cell": {"Al": 2, "N": 24, "O": 41, "Si": 37}, "structure": {"method": "A learned potential's quench, last relaxed in r²SCAN+rVV10 by our DFT code.", "cubic_cell_side_angstrom": 11.374, "positions_angstrom": {"Al": [[7.3, 4.19, 2.43], [4.18, 4.4, 4.12]], "N": [[2.47, 1.05, 4.79], [3.45, 3.01, 3.08], [5.4, 3.99, 5.42], [8.46, 1.27, 8.18], [7.24, 2.9, 3.81], [8.08, 1.86, 10.82], [3.21, 5.19, 5.58], [2.04, 2.14, 0.56], [0.95, 3.49, 5.22], [7.23, 7.77, 7.88], [6.77, 10.45, 7.17], [8.16, 8.42, 3.43], [4.08, 9.19, 11.12], [1.23, 9.08, 0.41], [10.44, 10.09, 4.39], [3.0, 7.46, 1.95], [9.02, 0.58, 5.92], [2.07, 6.89, 10.75], [6.1, 10.38, 4.08], [6.8, 8.68, 10.14], [6.07, 9.71, 1.6], [6.73, 5.69, 10.17], [2.14, 4.82, 1.26], [5.58, 7.09, 0.83]], "O": [[0.28, 6.75, 1.26], [0.4, 0.07, 1.65], [5.28, 6.16, 7.09], [7.86, 5.71, 2.95], [10.88, 1.71, 4.53], [6.07, 2.15, 8.88], [0.08, 10.36, 8.77], [1.0, 2.42, 2.69], [3.97, 1.61, 7.17], [9.74, 3.16, 6.46], [8.87, 6.43, 9.46], [9.19, 4.39, 11.2], [10.66, 2.28, 0.56], [6.55, 0.97, 2.05], [4.18, 5.1, 10.91], [10.34, 10.45, 11.08], [10.14, 4.65, 4.24], [10.39, 7.38, 3.91], [4.18, 10.67, 5.99], [6.65, 1.68, 6.3], [5.08, 1.48, 4.5], [1.22, 1.34, 9.56], [4.28, 3.99, 7.98], [0.38, 5.97, 5.82], [7.29, 6.59, 5.39], [8.91, 0.64, 3.16], [11.23, 1.33, 7.45], [8.94, 9.7, 8.85], [8.53, 2.91, 1.82], [8.16, 3.8, 8.86], [10.34, 9.13, 1.9], [4.58, 5.55, 2.95], [10.8, 8.08, 10.12], [2.0, 11.32, 7.33], [1.16, 5.78, 3.58], [4.04, 0.26, 2.53], [5.54, 8.46, 5.89], [6.23, 4.39, 1.09], [3.69, 2.12, 9.75], [1.92, 4.04, 10.04], [5.85, 7.64, 3.37]], "Si": [[6.68, 9.12, 3.07], [1.64, 5.05, 5.34], [0.8, 0.36, 8.33], [0.56, 7.59, 11.19], [6.35, 7.23, 6.57], [4.57, 2.46, 8.44], [7.36, 9.36, 8.5], [11.02, 6.05, 4.35], [9.75, 0.16, 4.48], [7.66, 2.27, 9.29], [3.16, 0.48, 6.36], [9.7, 1.62, 7.1], [3.75, 1.42, 3.64], [0.55, 1.59, 1.21], [1.68, 6.29, 2.0], [8.31, 4.98, 9.96], [10.6, 3.38, 5.15], [5.63, 8.74, 0.12], [4.64, 6.97, 2.25], [7.34, 7.13, 9.49], [2.82, 8.37, 0.34], [7.8, 1.72, 2.75], [10.33, 9.62, 9.68], [11.3, 10.03, 0.96], [9.11, 2.79, 0.25], [5.66, 10.06, 5.77], [2.58, 5.26, 10.95], [5.67, 5.52, 0.09], [7.43, 6.92, 3.83], [5.59, 11.12, 2.5], [6.17, 2.57, 5.06], [4.55, 4.81, 6.62], [2.21, 2.43, 10.25], [7.61, 0.54, 6.89], [9.86, 8.89, 3.44], [1.18, 2.04, 4.36], [2.38, 3.26, 1.81]]}}, "density": {"method": "The volume that VASP's r²SCAN+rVV10 gave after the learned potential's quench.", "known_error": "It was 4% from the measured density (root mean square) in 45 oxide glasses and dense films.", "g_per_cm3": 2.35}, "thermal_conductivity": {"method": "Calculated by the harmonic theory of Allen and Feldman, in r²SCAN+rVV10 without spin, by our plane-wave PAW DFT code. That relaxed the cell's atoms again at its volume, to 0.003 eV/Å, and found its force constants by perturbation theory, at 500 eV and Γ. They were interpolated to 4×4×4 wavevectors, with the long-ranged forces of the Born charges. A mode's diffusivity sums its couplings to the others by the heat flux, and we gave that sum's delta function a Gaussian's standard deviation of 1.6 meV, which is four spacings of the lower half of the modes. The modes have Bose–Einstein statistics, and the structure is frozen at every temperature. Anharmonicity, the long free paths of sound waves, any electrons' heat and a film's interfaces are left out.", "known_error": "It usually reads low, and it failed its check on films. For about 55 bulk oxide glasses at room temperature, it gave a median 0.8 of the measured value, and 0.65 to 1.1 for eight in ten. About a quarter of those were measured as diffusivities, which we multiplied by our own heat capacities. For 19 oxide and nitride films the median was 0.8 too, but that range was 0.5 to 1.6, and it predicted the changes between one laboratory's films no better than assuming none. In–Zn and In–Ga–Zn oxides read 0.45 to 0.75, and no oxide of Hf or Zr could be checked. Other temperatures are nearly unchecked, and the cold values can be much lower still, as Si₃N₄'s was at 100 K.", "at_300_k_w_per_m_k": 0.937, "along_x_y_and_z_at_300_k_w_per_m_k": [0.954, 1.02, 0.834], "by_temperature_w_per_m_k": {"100 K": 0.417, "150 K": 0.614, "200 K": 0.755, "250 K": 0.859, "300 K": 0.937, "400 K": 1.04, "500 K": 1.11, "600 K": 1.16}}, "dielectric_response": {"method": "Perturbation theory in r²SCAN+rVV10 by our DFT code, on a shifted 2×2×2 mesh, with the ions' part from the harmonic modes at Γ. One soft mode can dominate that part in a cell.", "known_error": "These weren't themselves checked against measurements. In 356 oxide cells both constants were a median 2% above those of a method in VASP, whose static constant erred by about 25% against measured oxides. That one was 1.6 to 1.8 times too high for five of nine films with much La or Zr, and only 0.4 to 0.6 of the four highest measured constants, those of Nb₂O₅, SrTa₂O₆, LaLuO₃ and a bismuth borate.", "electronic_dielectric_constant": 2.62, "static_dielectric_constant": 4.95, "mean_born_charges_e": {"Al": 2.53, "N": -2.03, "O": -1.75, "Si": 3.12}}, "run_times": ["r²SCAN+rVV10 relaxation, perturbation theory with a field and Allen–Feldman sums in our DFT code (104 atoms): 460 s on 16 vCPUs (AMD EPYC)."]}